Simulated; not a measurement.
{"formula": "Ba2PtAu", "space_group": "Amm2", "property": "Bader charges", "method": {"name": "r²SCAN, with Bader's analysis of the density", "program": "our DFT code", "known_error": "In our tests on over 100 crystals, our DFT code's and VASP's mean charges of an element differed by 0.01 e in the median, and by about 0.3 e at most, in perchlorates, where our DFT code's match a calculation with all the electrons."}, "notes": ["A Bader charge is not an oxidation state: in a salt it's usually smaller, and in an alloy it also counts how the atoms share the space.", "Our own script averages the atoms' charges, and gives any maximum of the density on a bond between two like atoms of a non-metal or metalloid to those atoms.", "Electrons between the atoms, as in an electride, count as an atom's unless the density has a maximum there.", "The values leave out spin–orbit coupling."], "structure": {"cell": {"a": 4.755, "b": 4.439, "c": 11.942}, "sites": [["Ba", "2a", 0, 0, 0], ["Ba", "2b", 0.5, 0, 0.274], ["Pt", "2a", 0, 0, 0.7152], ["Au", "2b", 0.5, 0, 0.5622]], "relaxed_in": "r²SCAN", "starting_structure": "a calculated one from the Materials Project"}, "values": {"mean_charges_e": {"Ba": 1.23, "Pt": -1.37, "Au": -1.09}, "mean_basin_volumes_Å3": {"Ba": 28.4, "Pt": 35.3, "Au": 33.9}}, "ground_state": {"method": "r²SCAN", "program": "our DFT code", "energy_above_hull_meV_per_atom": 14, "magnetic_order": "none"}, "run_times": {"this_property": ["Our DFT code, r²SCAN single point with Bader charges (4 atoms, 1,600 k-points): 48 s on 4 vCPUs (AMD EPYC)."]}}